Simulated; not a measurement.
{"formula": "EuCu2Ge2", "space_group": "I4/mmm", "property": "Raman spectrum", "method": {"name": "harmonic modes at Γ, from force constants by displacements in r²SCAN", "program": "The DFT code, with our own scripts for the modes and their symmetries", "known_error": "In our tests on 8 metals, half of 23 measured Raman lines were met within 2.1%, but three were 13 to 15% off."}, "notes": ["Only a few kinds of bond are examined in naming a mode's motion, so it may also stretch others.", "The lines' areas aren't calculated.", "The magnetic order has less symmetry than the atoms, and the modes are averaged over its domains, so any splitting that it causes is left out.", "Scattering by magnons is left out.", "The k-points can move a metal's low modes far: in our tests a denser mesh raised one by half in one metal, and made a large imaginary one real in another.", "The remaining notes are on the crystal's structure and ground state.", "r²SCAN puts Eu's filled 4f levels too high, which narrows the gap of a compound of divalent Eu or closes it, and its volume can be 5% too small. It also binds trivalent Eu too weakly, by about 0.6 eV for each Eu atom beyond its usual error, in our test against measurement.", "r²SCAN can choose the wrong magnetic order in a metal."], "caution": "Some of these results are doubtful; see the notes after them.", "values": {"lines_allowed_by_symmetry": 4, "strongest_line_cm-1": null, "strongest_line_percent_of_area": null, "strongest_line_efficiency_1e-9_per_cm_per_sr": null, "total_efficiency_1e-9_per_cm_per_sr": null, "lines": [{"frequency_cm-1": 57, "symmetry": "Eg", "kinetic_energy_and_motion": "Cu 61%, Ge 39%"}, {"frequency_cm-1": 141, "symmetry": "B1g", "kinetic_energy_and_motion": "Cu 100%"}, {"frequency_cm-1": 214, "symmetry": "Eg", "kinetic_energy_and_motion": "Ge 61%, Cu 39%; stretches Cu–Ge"}, {"frequency_cm-1": 220, "symmetry": "A1g", "kinetic_energy_and_motion": "Ge 100%; stretches Ge–Ge"}], "optical_modes_by_where_symmetry_allows_them": {"Raman": "A1g + B1g + 2Eg", "infrared": "2A2u + 2Eu"}}, "structure": {"cell": {"a": 4.171, "c": 10.149}, "sites": [["Eu", "2a", 0, 0, 0], ["Cu", "4d", 0, 0.5, 0.25], ["Ge", "4e", 0, 0, 0.3758]], "relaxed_in": "r²SCAN", "starting_structure": "a calculated one from the Materials Project"}, "ground_state": {"method": "r²SCAN", "program": "dft", "energy_above_hull_meV_per_atom": 0, "magnetic_order": "antiferromagnetic"}, "notes_on_the_results": {"notes": ["In r²SCAN the crystal has no gap, so any laser would be in resonance.", "A separate calculation of its harmonic spectrum, by frozen waves, found no imaginary mode at its own wavevectors."]}, "run_times": {"this_property": ["r²SCAN finite-difference Γ-point phonons with their ground state (10 atoms, 480 k-points, spin-polarised): 36 min on 16 vCPUs (Intel Xeon)."]}}